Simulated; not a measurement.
{"formula": "CaSnSb", "space_group": "P4/nmm", "property": "plasma frequency and Fermi velocity", "method": {"name": "r²SCAN+rVV10", "program": "The DFT code and BoltzTraP2 26.3.1", "known_error": "In our tests on 28 metals, its plasma frequencies missed the measured ones by 13% in the median and were mostly too high, most of all in the magnets Fe and FeSn, at 1.7 and 2.6 times the measured."}, "notes": ["BoltzTraP2 interpolated the bands from 288 irreducible k-points. The sums over the Fermi surface are at 300 K, without spin–orbit coupling. The plasma frequency is Drude's, unscreened. All electrons are taken to have one mean free path λ, which isn't calculated. Correlations that make electrons heavier are left out."], "values": {"plasma_frequency_eV": 4.03, "rms_fermi_velocity_1e5_m_per_s": 8.34, "resistivity_times_mean_free_path_1e-16_ohm_m2": 27.6, "lowest_plasma_frequency_eV": 2.2, "highest_plasma_frequency_eV": 4.68, "resistivity_times_mean_free_path_along_best_axis_1e-16_ohm_m2": 21.8, "resistivity_times_mean_free_path_along_worst_axis_1e-16_ohm_m2": 58.9}, "structure": {"origin_choice": 2, "cell": {"a": 4.438, "c": 9.356}, "sites": [["Ca", "2c", 0.25, 0.25, 0.175], ["Sn", "2c", 0.25, 0.25, 0.5366], ["Sb", "2c", 0.25, 0.25, 0.8319]], "relaxed_in": "r²SCAN+rVV10", "starting_structure": "a calculated one from the Alexandria database"}, "ground_state": {"method": "r²SCAN+rVV10", "program": "dft", "energy_above_hull_meV_per_atom": 44, "magnetic_order": "none"}, "notes_on_the_results": {"notes": ["The plasma frequency is 4.68 eV in the ab plane and 2.20 along c, with a root mean square of 4.03. On their own k-mesh, these sums have 0.27 states per eV and atom at the Fermi level.", "The resistivity times λ is 21.8 × 10⁻¹⁶ Ω m² in the ab plane and 58.9 along c, with a harmonic mean of 27.6."]}, "run_times": {"this_property": ["r²SCAN+rVV10 single point with band energies (6 atoms, 294 k-points, bands at 50 k-points): 12 s on 4 vCPUs (AMD EPYC).", "r²SCAN+rVV10 single point with band energies, 4 runs (6 atoms, 294 k-points): from 6 s (bands at 288 k-points) to 12 s (bands at 320 k-points) on 16 vCPUs (AMD EPYC), summing to 35 s.", "BoltzTraP2, band interpolation and Boltzmann transport, 3 runs (6 atoms, 4 bands): from 5 s (126 irreducible k-points) to 6 s (50 irreducible k-points) on 4 vCPUs (Intel Xeon), summing to 16 s.", "Together these used 11 vCPU-minutes."]}}